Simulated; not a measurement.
{"formula": "IrPtZn4Ge2", "space_group": "P-6m2", "property": "relaxed structure and formation energy", "method": {"name": "r²SCAN", "program": "dft", "known_error": "On alloys and other crystals with few anions or none in our tests, it missed measured formation enthalpies by 0.05 eV per atom and volumes by 1.5% on average. Its competing phases and elements may have used any of our builds. Put on one zero, their energies agreed within 0.13 meV per atom in nine of ten, but about one magnetic run in fifty ended in another state."}, "notes": ["A learned potential took the relaxation's first steps, and DFT finished it. No distortion of lower symmetry was looked for, except any that an order of spins or orbitals brings, so the crystal may be unstable against one.", "The values with spin–orbit coupling rest on a further run, with no atom moved. All the others leave it out.", "The hull is built from a list of measured and predicted phases of these elements, in the same method. Most of those were relaxed by a learned potential and then loosely by DFT, which in a few left the potential's cell as it was.", "In our tests the cohesive energies of 22 transition metals missed by 0.4 eV per atom on average, and a compound carries its elements' errors in proportion.", "The states at the Fermi level are averaged over about 0.1 eV.", "A label such as Zn1 counts that element's sites, in the structure's order.", "The formation energy is relative to fcc Ir, fcc Pt, hcp Zn and diamond Ge.", "Our list of phases has no other structure of this formula, so none was compared."], "values": {"formation_energy_eV_per_atom": -0.285, "energy_above_hull_meV_per_atom": 54, "cohesive_energy_eV_per_atom": 3.59, "band_gap_eV": 0.0, "states_at_fermi_level_per_eV_per_atom": 0.17, "unenhanced_sommerfeld_coefficient_mJ_per_K2_per_mol_of_atoms": 0.39, "density_g_per_cm3": 10.56, "volume_Å3_per_atom": 15.61, "magnetic_order": "none", "formation_energy_with_spin_orbit_eV_per_atom": -0.275, "band_gap_with_spin_orbit_eV": 0.0, "states_at_fermi_level_with_spin_orbit_per_eV_per_atom": 0.17, "dimensions_of_bonding": 3, "is_polar": false, "nearest_neighbours_Å": {"Ir–Ge": 2.43, "Pt–Ge": 2.43, "Ir–Zn": 2.6, "Pt–Zn": 2.66}, "neighbours": {"Ir": "3 Ge at 2.43 Å and 8 Zn (2 at 2.60 and 6 at 2.81 Å)", "Pt": "3 Ge at 2.43 Å and 8 Zn (2 at 2.66 and 6 at 2.84 Å)", "Zn1": "1 Ir at 2.60 Å, 4 Zn (3 at 2.72 and 1 at 2.91 Å), 3 Ge at 2.84 Å and 3 Pt at 2.84 Å", "Zn2": "1 Pt at 2.66 Å, 4 Zn (3 at 2.72 and 1 at 2.79 Å), 3 Ir at 2.81 Å and 3 Ge at 2.81 Å", "Ge1": "3 Ir at 2.43 Å and 6 Zn at 2.81 Å", "Ge2": "3 Pt at 2.43 Å and 6 Zn at 2.84 Å"}, "lowest_mixture_of_other_formulas": [{"formula": "PtZn3", "space_group": "I4/mmm", "share_of_atoms": 0.5, "formation_energy_eV_per_atom": -0.441, "structure_is_from": "the Materials Project"}, {"formula": "IrZn2Ge", "space_group": "P6_3/mmc", "share_of_atoms": 0.25, "formation_energy_eV_per_atom": -0.276, "structure_is_from": "Alexandria"}, {"formula": "Ir4Ge5", "space_group": "P-4c2", "share_of_atoms": 0.141, "formation_energy_eV_per_atom": -0.355, "structure_is_from": "the Materials Project"}, {"formula": "Ge", "share_of_atoms": 0.109}], "energy_above_that_mixture_meV_per_atom": 54}, "structure": {"cell": {"a": 4.217, "c": 8.105}, "sites": [["Ir", "1a", 0, 0, 0], ["Pt", "1d", "1/3", "2/3", 0.5], ["Zn", "2g", 0, 0, 0.3208], ["Zn", "2h", "1/3", "2/3", 0.172], ["Ge", "1e", "2/3", "1/3", 0], ["Ge", "1f", "2/3", "1/3", 0.5]], "relaxed_in": "r²SCAN", "before_relaxation": {"source": "a calculated one from the Open Quantum Materials Database", "space_group": "P-6m2", "cell": {"a": 4.264, "c": 8.181}, "sites": [["Ir", "1a", 0, 0, 0], ["Pt", "1d", "1/3", "2/3", 0.5], ["Zn", "2g", 0, 0, 0.3213], ["Zn", "2h", "1/3", "2/3", 0.1724], ["Ge", "1e", "2/3", "1/3", 0], ["Ge", "1f", "2/3", "1/3", 0.5]]}}, "notes_on_the_results": {"notes": ["No lower state came from starting with parallel spins."]}, "run_times": {"relaxation_and_ground_state": ["The learned potential PET-MAD, first guess at the structure, which DFT may not use (8 atoms): 14 s on 4 vCPUs (Intel Xeon).", "r²SCAN single point, 5 runs (8 atoms): from 11 s (81 k-points, spin-polarised) to 20 s (864 k-points) on 4 vCPUs (Intel Xeon), summing to 77 s.", "r²SCAN relaxation (8 atoms, 405 k-points, 5 steps): 16 s on 4 vCPUs (AMD EPYC).", "r²SCAN single point with band energies (8 atoms, 500 k-points, bands at 158 k-points): 26 s on 4 vCPUs (AMD EPYC).", "r²SCAN single point with density of states (8 atoms, 196 k-points, 1,568-point k-mesh for the density of states): 20 s on 4 vCPUs (Intel Xeon).", "r²SCAN+SOC single point with density of states (8 atoms, 196 k-points, 1,568-point k-mesh for the density of states): 30 s on 16 vCPUs (AMD EPYC).", "Together these used 18 vCPU-minutes."]}}